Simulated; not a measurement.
{"formula": "CdCN3H6Br3", "space_group": "C2/c", "property": "refractive index and optical absorption", "method": {"name": "r²SCAN+rVV10 by independent particles, moved to HSE06's gap, without excitons, local fields, phonons or spin–orbit coupling", "program": "dft", "known_error": "In our tests on 54 crystals with direct gaps over 1.2 eV, it missed the refractive index measured below the gap by 3% on average, while Abbe numbers were about a quarter too high, and absorption near the edge was often only half the measured."}, "notes": ["Local fields would lower the index and the absorption most for light polarised perpendicular to its chains.", "The onsets rest on HSE06's gap, which is too narrow in such halides, and leave out excitons, which lower a real edge and so take back part of that error. In our tests on five, that gap lay from 1.5 eV under the measured edge of absorption to 0.3 above it.", "The remaining notes are on the crystal's structure and ground state.", "The gap in r²SCAN+rVV10 is typically 20 to 30% too narrow, by our tests."], "structure": {"cell": {"a": 7.485, "b": 16.023, "c": 7.387, "beta": 109.73}, "sites": [["Cd", "4e", 0, 0.0493, 0.25], ["C", "4e", 0, 0.6855, 0.25], ["N", "4e", 0, 0.7685, 0.25], ["N", "8f", 0.0191, 0.3561, 0.9109], ["H", "8f", 0.0074, 0.1997, 0.8701], ["H", "8f", 0.0243, 0.3254, 0.0321], ["H", "8f", 0.0347, 0.4187, 0.9151], ["Br", "4e", 0, 0.2108, 0.25], ["Br", "8f", 0.2376, 0.0449, 0.6461]], "relaxed_in": "r²SCAN+rVV10", "starting_structure": "a calculated one from the Materials Project"}, "values": {"refractive_index_at_long_wavelengths": 1.79, "electronic_permittivity": 3.19, "refractive_index_at_589_nm": 1.82, "refractive_index_at_589_nm_by_polarisation": {"nearly perpendicular to the bc plane": 1.75, "at 3° from c": 1.85, "along b": 1.86}, "birefringence_at_long_wavelengths": 0.107, "birefringence_at_589_nm": 0.113, "abbe_number": 30, "onset_of_direct_absorption_at_1_per_μm_eV": 4.6, "onset_above_band_gap_eV": 0.12, "onset_of_direct_absorption_at_10_per_μm_eV": 5.18, "direct_absorption_at_589_nm_per_μm": 0, "efficiency_of_an_ideal_solar_cell_0.5_μm_thick_by_direct_absorption_percent": 0.0}, "ground_state": {"method": "r²SCAN+rVV10", "program": "dft", "energy_above_hull_meV_per_atom": 20, "magnetic_order": "none"}, "notes_on_the_results": {"notes": ["Every transition is moved up by 0.71 eV, which makes the least direct gap 4.55 eV, as in HSE06. The band gap in HSE06 is 4.48 eV, and without phonons nothing is absorbed between the two.", "The transition across r²SCAN+rVV10's least direct gap, at Γ, is allowed: its Kane energy 2|p|²/m is 1.82 eV, as a mean over polarisations.", "Some polarisation reaches 1 per μm at 4.55 eV, and at 4.94 eV all of them do, a spread of 0.39 eV. The first polarisation lies at 37° from a and the last along b, 90° apart.", "Up to 12 eV, the mean ε₂, smoothed, has peaks of 2.2 at 5.8 eV, 5.1 at 7.4 eV and 3.5 at 9.3 eV."]}, "run_times": {"this_property": ["HSE06 single point with band energies (28 atoms, 20 k-points, bands at 4 k-points): 31 s on 16 vCPUs (AMD EPYC).", "r²SCAN+rVV10 single point with independent-particle optics, 2 runs (28 atoms, 40 k-points): 14 s (1 k-point for the optics, 50 empty bands) and 3.3 min (88 empty bands) on 16 vCPUs (AMD EPYC).", "Together these used 65 vCPU-minutes."]}}